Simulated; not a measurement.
{"formula": "Sc3Mg2In", "space_group": "P4/mmm", "property": "Bader charges", "method": {"name": "r²SCAN, with Bader's analysis of the density", "program": "our DFT code", "known_error": "In our tests on over 100 crystals, our DFT code's and VASP's mean charges of an element differed by 0.01 e in the median, and by about 0.3 e at most, in perchlorates, where our DFT code's match a calculation with all the electrons."}, "notes": ["Sites are numbered by element in the order of the structure's list, and are given only where an element's atoms differ by 0.05 e or more.", "A Bader charge is not an oxidation state: in a salt it's usually smaller, and in an alloy it also counts how the atoms share the space.", "Our own script averages the atoms' charges, and gives any maximum of the density on a bond between two like atoms of a non-metal or metalloid to those atoms.", "Electrons between the atoms, as in an electride, count as an atom's unless the density has a maximum there."], "caution": "The crystal's structure or ground state is in some doubt; see the notes after the results.", "values": {"mean_charges_e": {"Sc": 1.08, "Mg": -0.67, "In": -1.9}, "charges_of_unlike_sites_e": {"Sc1": 0.95, "Sc2": 1.14}, "mean_basin_volumes_Å3": {"Sc": 16.4, "Mg": 25.6, "In": 36.7}}, "structure": {"cell": {"a": 3.616, "c": 10.489}, "sites": [["Sc", "1a", 0, 0, 0], ["Sc", "2g", 0, 0, 0.3353], ["Mg", "2h", 0.5, 0.5, 0.1664], ["In", "1d", 0.5, 0.5, 0.5]], "relaxed_in": "r²SCAN", "starting_structure": "a calculated one from the Alexandria database"}, "ground_state": {"method": "r²SCAN", "program": "our DFT code", "energy_above_hull_meV_per_atom": 32, "magnetic_order": "antiferromagnetic", "kind_of_order_is_decided_in_this_method": false}, "notes_on_the_results": {"notes": ["The remaining notes are on the crystal's structure and ground state.", "Another structure of this formula, one built by analogy with a form of Sc₃Cd₂In, in space group P-3m1, lies 26 meV per atom below the crystal.", "The magnetic order is undecided, since the lowest states are too close to rank with confidence. DFT often gives a metal weak moments that the real one lacks, so this one's may not be real.", "In its magnetic order, a distortion strains the crystal by up to 1.2%, which is averaged out in the structure that is given."]}, "run_times": {"this_property": ["Our DFT code, r²SCAN single point with Bader charges (12 atoms, 300 k-points, spin-polarised): 55 s on 16 vCPUs (Intel Xeon)."]}}